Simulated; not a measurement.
{"formula": "La3AgSnS7", "space_group": "P6_3", "property": "refractive index and optical absorption", "method": {"name": "r²SCAN by independent particles, moved to HSE06's gap, without excitons, local fields, phonons or spin–orbit coupling", "program": "dft", "known_error": "In our tests on 54 crystals with direct gaps over 1.2 eV, it missed the refractive index measured below the gap by 3% on average, while Abbe numbers were about a quarter too high, and absorption near the edge was often only half the measured."}, "notes": ["r²SCAN misplaces the f levels of La, so the transitions from or to them are unreliable.", "The onsets share the error of HSE06's gap. In our tests on 80 compounds of Cu or Ag, HSE06 missed the measured gap by 0.35 eV on average, and was usually too narrow.", "Coordinates of k are in the reciprocal axes of the conventional cell.", "The remaining notes are on the crystal's structure and ground state.", "r²SCAN puts Cu's and Ag's filled d levels too high, so such a compound's gap is typically 0.6 to 1.1 eV too narrow, and can close."], "structure": {"cell": {"a": 10.486, "c": 6.049}, "sites": [["Ag", "2a", 0, 0, 0], ["La", "6c", 0.1311, 0.359, 0.0654], ["Sn", "2b", "1/3", "2/3", 0.6435], ["S", "2b", "1/3", "2/3", 0.2541], ["S", "6c", 0.0953, 0.5788, 0.8108], ["S", "6c", 0.1003, 0.2664, 0.5392]], "relaxed_in": "r²SCAN", "starting_structure": "a calculated one from the Materials Project"}, "values": {"refractive_index_at_long_wavelengths": 2.55, "electronic_permittivity": 6.53, "refractive_index_at_589_nm": 2.71, "refractive_index_at_589_nm_by_polarisation": {"across c": 2.73, "along c": 2.69}, "birefringence_at_long_wavelengths": 0.031, "birefringence_at_589_nm": 0.035, "abbe_number": 12, "onset_of_direct_absorption_at_1_per_μm_eV": 3.32, "onset_above_band_gap_eV": 0.35, "onset_of_direct_absorption_at_10_per_μm_eV": 3.56, "direct_absorption_at_589_nm_per_μm": 0, "efficiency_of_an_ideal_solar_cell_0.5_μm_thick_by_direct_absorption_percent": 2.1}, "ground_state": {"method": "r²SCAN", "program": "dft", "energy_above_hull_meV_per_atom": 0, "magnetic_order": "none"}, "notes_on_the_results": {"notes": ["Every transition is moved up by 0.67 eV, which makes the least direct gap 3.09 eV, as in HSE06. The band gap in HSE06 is 2.97 eV, and without phonons nothing is absorbed between the two.", "The transition across r²SCAN's least direct gap, at a point near k = (0, 0, 0.31), is forbidden or nearly so: its Kane energy 2|p|²/m is under 0.01 eV. The first transition at that point whose mean Kane energy is 1 eV or more lies 1.30 eV higher.", "The polarisations' onsets lie close together: their spread, from where one reaches 1 per μm to where all do, is 0.06 eV.", "Up to 10 eV, the mean ε₂, smoothed, has peaks of 9.1 at 4.4 eV, 9.1 at 4.9 eV and 9.7 at 6.7 eV.", "Sunlight (AM1.5G) offers 2.0 mA/cm² above the band gap of 2.97 eV, of which a film 500 nm thick on a mirror, with no reflection at its front, absorbs 0.8 by direct transitions. With only the radiative loss of a perfect absorber with that gap, a film's efficiency would be 2.1%."]}, "run_times": {"this_property": ["HSE06 single point with band energies (24 atoms, 36 k-points, bands at 5 k-points): 58 s on 32 vCPUs (AMD EPYC).", "r²SCAN single point with independent-particle optics, 2 runs (24 atoms, 45 k-points): 58 s (1 k-point for the optics, 113 empty bands) and 19 min (178 empty bands) on 4 vCPUs (AMD EPYC).", "Together these used 1.9 vCPU-hours."]}}